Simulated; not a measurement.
{"formula": "Na2B12H12", "space_group": "P2_1/c", "property": "pair of antisites", "of": {"defect": "B and Na on each other's sites", "charge": 0}, "method": {"name": "r²SCAN supercell, relaxed in a fixed cell", "program": "dft", "known_error": "It wasn't checked against measurement; in our tests larger cells changed it by up to 0.52 eV, and may change it by more where the two atoms aren't neighbours or leave their sites."}, "notes": ["Only the neutral defect was calculated, though in a crystal with a gap a charged one may cost less.", "An element's sites are numbered in the order in which the structure lists them.", "The remaining notes are on the crystal's structure and ground state.", "The gap in r²SCAN is typically 20 to 30% too narrow, by our tests."], "caution": "The crystal's structure or ground state is in some doubt; see the notes after the results.", "values": {"energy_to_exchange_two_nearby_atoms_eV": null}, "structure": {"cell": {"a": 7.05, "b": 10.478, "c": 9.389, "beta": 132.5}, "sites": [["Na", "4e", 0.1167, 0.1852, 0.4761], ["B", "4e", 0.2098, 0.0278, 0.7799], ["B", "4e", 0.2716, 0.0604, 0.9928], ["B", "4e", 0.2606, 0.6001, 0.4265], ["B", "4e", 0.4196, 0.1546, 0.933], ["B", "4e", 0.4005, 0.6051, 0.3249], ["B", "4e", 0.5012, 0.5515, 0.6712], ["H", "4e", 0.0008, 0.0478, 0.6244], ["H", "4e", 0.1071, 0.0993, 0.9871], ["H", "4e", 0.0906, 0.671, 0.3737], ["H", "4e", 0.3649, 0.2357, 0.3852], ["H", "4e", 0.3319, 0.6793, 0.2011], ["H", "4e", 0.4959, 0.5861, 0.79]], "relaxed_in": "r²SCAN", "starting_structure": "a measured one from the Crystallography Open Database"}, "ground_state": {"method": "r²SCAN", "program": "dft", "energy_above_hull_meV_per_atom": 0, "magnetic_order": "none"}, "notes_on_the_results": {"notes": ["Its energy isn't settled. Of the 33 atoms over 5.0 Å away, it moves 10 by more than the 0.5 Å that is allowed. The largest such move is H's 0.83 Å, so the supercell may be too small for it, or the crystal unstable. A pair that lies 3.70 eV above the cheapest fails a check. Of the 31 atoms over 5.0 Å away, it moves 2 by more than the 0.5 Å that is allowed. The largest such move is Na's 2.19 Å, so the supercell may be too small for it, or the crystal unstable. With both atoms back on their own sites, the supercell doesn't return to the crystal's state, but stays 0.41 eV above it. In a supercell of 104 atoms that repeats every 9.4 Å, the calculation gave 4.65 eV for the exchange of B6–Na (2.85 Å). A lone swap's energy in this crystal may be very different, so nothing here counts as a value. A learned potential (PET-OMat) gave DFT its first guess. B5–Na (2.84 Å), B1–Na (2.96 Å) and B3–Na (2.93 Å) don't count, since on relaxing one of the two atoms goes back to its own site.", "The remaining notes are on the crystal's structure and ground state.", "Learned potentials relaxed some other structures of this formula and put them higher, and DFT didn't calculate them, so one may still be lower."]}, "run_times": {"this_property": ["The learned potential PET-OMat, relaxations of a supercell with an antisite pair, 2 runs (104 atoms): 3.0 min (5 defect positions) and 6.3 min (8 defect positions) on 16 vCPUs.", "r²SCAN relaxation in a fixed cell, 10 runs (104 atoms, 8 k-points): from 32 s (13 steps) to 1.8 min (31 steps) on 16 vCPUs, summing to 12 min.", "r²SCAN single point, 21 runs: from 13 s (52 atoms, 54 k-points) to 57 s (104 atoms, 3×3×3 k-mesh) on 16 vCPUs, summing to 11 min.", "r²SCAN single point (52 atoms, 16 k-points): 18 s on 4 vCPUs (Intel Xeon).", "Together these used 8.5 vCPU-hours.", "Its runs, timed or not, include those on the perfect crystal."]}}